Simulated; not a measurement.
{"formula": "LiNH2", "space_group": "I-4", "property": "piezoelectric response", "method": {"name": "r²SCAN, from the Berry phases and stresses of strained cells, the Born charges and the vibrations at Γ, at 0 K", "program": "dft", "known_error": "In our tests of r²SCAN on three crystals like wurtzite, d₃₃ was 2 to 20% from the measured one, and a soft crystal's coefficients, or those whose electrons' and atoms' parts largely cancel, can be much further off."}, "notes": ["The H nuclei's zero-point motion is left out, and can change the response greatly where a hydrogen bond is short or a group of atoms turns easily.", "The coefficients are the independent ones of one domain, in Voigt's notation, with x along a and y in the plane of a and b. e is for a held strain, and d for a free crystal. Both change sign in the inverted crystal.", "The remaining notes are on the crystal's structure and ground state.", "The gap in r²SCAN is typically 20 to 30% too narrow, by our tests."], "caution": "Some of these results are doubtful; see the notes after them.", "values": {"largest_longitudinal_e_C_per_m2": 0.09, "largest_longitudinal_d_pC_per_N": 3.2, "largest_shear_d_pC_per_N": 10.9, "size_of_hydrostatic_d_pC_per_N": 0.0, "largest_longitudinal_g_mV_m_per_N": 55.8, "largest_thickness_coupling_k2_percent": 0.3, "largest_shear_thickness_coupling_k2_percent": null, "largest_clamped_film_e31f_C_per_m2": 0.22, "largest_harvesting_figure_GPa": 0.9, "e_C_per_m2": {"e14": 0.11, "e15": -0.12, "e31": 0.01, "e36": -0.2}, "d_pC_per_N": {"d14": 7.5, "d15": -7.9, "d31": 0.2, "d36": -8.9}, "elastic_constants_GPa": {"C11": 50.1, "C12": 14.1, "C13": 19.8, "C33": 50.7, "C44": 14.6, "C66": 22.1, "C16": 0.2}}, "structure": {"cell": {"a": 4.942, "c": 10.257}, "sites": [["Li", "2a", 0, 0, 0], ["Li", "2c", 0, 0.5, 0.25], ["Li", "4e", 0, 0, 0.2435], ["N", "8g", 0.2309, 0.255, 0.1341], ["H", "8g", 0.0836, 0.3325, 0.6248], ["H", "8g", 0.1099, 0.7292, 0.4412]], "relaxed_in": "r²SCAN", "starting_structure": "a measured one, of the deuterated compound, from the Crystallography Open Database"}, "ground_state": {"method": "r²SCAN", "program": "dft", "energy_above_hull_meV_per_atom": 0, "magnetic_order": "none"}, "notes_on_the_results": {"notes": ["The longitudinal e is largest in size along (x, y, z) = (0.04, 0.82, 0.58), at +0.09 C/m². Of that, +0.03 comes from the electrons with the atoms held, and +0.06 from the atoms' shifts, to which the vibration at 251 cm⁻¹ (47% Li, 38% N and 15% H, by kinetic energy) gives +0.09.", "A plate's most nearly longitudinal thickness vibration has a coupling k² of up to 0.3%, with the plate's normal along (x, y, z) = (0.03, 0.81, 0.58). Along it, the static permittivity with the cell held is 6.2, and the stiffness against stretching is 50 GPa. A shear thickness vibration's k² is too unsure to count as a result, since a small error in the forces would change it by more than a quarter.", "In a film that its substrate holds in the plane, the transverse coefficient e₃₁,f, which is the charge on its faces for a stretch in the plane, is up to 0.22 C/m² in size, with the film's normal along (x, y, z) = (−0.06, 0.76, 0.65). With that normal, e₃₁,f is −0.22 C/m² for a stretch along (x, y, z) = (0.60, 0.55, −0.58), against +0.08 for one across that. Of the −0.22, −0.02 comes from the electrons with the atoms held, and −0.20 from the atoms' shifts. The harvesting figure e₃₁,f²/ε is up to 0.90 GPa, with the normal along (x, y, z) = (−0.06, 0.74, 0.67), where the film's relative permittivity is 6.2.", "In size, the largest longitudinal d is 3.2 pC/N, along (x, y, z) = (0.15, 0.80, 0.58). The largest voltage coefficient g of a plate with electrodes on its faces, which is d over the free crystal's permittivity, both along its normal, is 55.8 mV m/N, along (x, y, z) = (0.15, 0.80, 0.58). The largest shear coefficient of any cut is 10.9 pC/N in size, with the field along (x, y, z) = (0.37, 0.93, 0.00), and the shear in a plane that contains the field. The crystal isn't polar, so an equal pressure on all sides gives no polarisation.", "Those oversensitive figures came out as follows: the shear k² 3.0%.", "The remaining notes are on the crystal's structure and ground state.", "Only estimates put some other structures of this formula higher, so one may still be lower. They rest partly on a stored DFT result in the DFT code's r²SCAN+rVV10, shifted by a fit to the scale of the DFT code's r²SCAN, and partly on structures that a learned potential relaxed, and DFT didn't."]}, "run_times": {"this_property": ["r²SCAN DFPT Γ-point phonons, permittivity and Born charges with their ground state (16 atoms, 75 k-points, further k-points of its own for the field's response): 13 s on 16 vCPUs (AMD EPYC).", "r²SCAN single point with Berry-phase polarisation, 5 runs (16 atoms, 5×5×5 k-mesh): 6 to 12 s each on 4 vCPUs (AMD EPYC), summing to 48 s.", "Together these used 6.7 vCPU-minutes."]}}